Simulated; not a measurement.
{"formula": "Ga3AlSb4", "space_group": "P-43m", "property": "thermal expansion", "method": {"name": "the quasi-harmonic approximation to first order (Grüneisen's relation), by finite displacements in r²SCAN+rVV10", "program": "The DFT code for the forces and stresses, with our own scripts for the phonons and their sums", "known_error": "In our test of r²SCAN on 31 insulators without moments, mostly simple and all bonded in three dimensions, the mean coefficient near 300 K was typically 9% from the measured one, and nine in ten were within 20%."}, "notes": ["The phonons are frozen waves at 5 special wavevectors, in supercells of up to 32 atoms, with the crystal pulled and pushed by up to 0.8%.", "The modes and the stiffness are kept as at 0 K, so above 300 K a real crystal's coefficient usually rises further than these do.", "The full quasi-harmonic approximation, which lets the crystal soften as it swells and here, as a simplification, takes each frequency as a straight line in the strain, tends to overshoot in insulators.", "The listed modes are at the volume of 0 K, and their Grüneisen parameters are for pressure from all sides. A single mode's is less sure than a group's, above all at a low frequency.", "Left out are defects, melting and other changes of phase, and any anharmonicity beyond the modes' shift with strain.", "A mean coefficient is over the directions, and at one temperature unless a range is named. The bulk moduli are Reuss's bound. Those at 0 and 300 K are the static lattice's at those temperatures' volumes, so they have only the softening that comes from swelling. The modes are grouped by frequency, and their Grüneisen parameters are weighted by heat capacity. Those, the thermal pressures and any compliances are at the volume of 0 K with zero-point motion, and the mean coefficient is the thermal pressure over three times the modulus there.", "Wavevectors q are in the reciprocal axes of the conventional cell.", "The values leave out spin–orbit coupling.", "The remaining notes are on the crystal's structure and ground state.", "Without spin–orbit coupling, a narrow gap in r²SCAN+rVV10 of a compound of Sb, Te, Hg or Tl can be too wide as well as too narrow.", "With spin–orbit coupling a gap in r²SCAN+rVV10 is usually too narrow, so it needn't be nearer the real one than the gap without."], "structure": {"cell": {"a": 6.119}, "sites": [["Ga", "3c", 0, 0.5, 0.5], ["Al", "1a", 0, 0, 0], ["Sb", "4e", 0.2507, 0.2507, 0.2507]], "relaxed_in": "r²SCAN+rVV10", "starting_structure": "an ordered model of a disordered alloy, made by putting other elements into a structure from the Materials Project or the Crystallography Open Database and relaxing it with the learned potential PET-OMat"}, "values": {"mean_linear_expansion_at_300_K_1e-6_per_K": 6.0, "mean_linear_expansion_by_temperature_1e-6_per_K": {"100 K": 2.9, "200 K": 5.3, "300 K": 6.0, "400 K": 6.3, "500 K": 6.4, "700 K": 6.5, "1000 K": 6.6, "1300 K": 6.6}, "mean_linear_expansion_from_300_to_1000_K_1e-6_per_K": 6.5, "fully_quasi_harmonic_expansion_at_300_K_1e-6_per_K": 6.2, "mean_gruneisen_parameter_at_300_K": 0.74, "mean_frequency_by_third_of_the_modes_cm-1": {"lowest": 64, "middle": 165, "highest": 251}, "gruneisen_parameter_by_third_of_the_modes": {"lowest": -0.3, "middle": 1.2, "highest": 1.4}, "part_of_mean_expansion_by_third_of_the_modes_1e-6_per_K": {"lowest": -0.9, "middle": 3.4, "highest": 3.6}, "thermal_pressure_at_300_K_MPa_per_K": 1.0, "zero_point_swelling_percent_of_volume": 0.34, "volume_at_300_K_Å3_per_atom": 28.83, "density_at_300_K_g_per_cm3": 5.21, "static_bulk_modulus_GPa": 56, "bulk_modulus_at_0_K_GPa": 56, "bulk_modulus_at_300_K_GPa": 55, "heat_capacity_at_constant_pressure_at_300_K_J_per_K_mol_atoms": 23.6, "specific_heat_at_300_K_J_per_g_K": 0.261, "calculated_wavevectors": [{"at": "q = (1/4, 0, 0)", "percent_of_zone": 12.5, "modes_as_cm-1_and_gruneisen_parameter": [[35, 0.2], [35, 0.2], [54, 1.3], [59, -1.3], [59, -1.3], [67, -0.7], [74, -0.7], [74, -0.7], [76, -0.7], [143, 1.3], [148, 1.3], [153, 1.2], [198, 1.3], [198, 1.3], [207, 1.68], [207, 1.68], [209, 1.66], [212, 1.39], [214, 1.42], [214, 1.42], [226, 1.13], [312, 1.34], [312, 1.34], [323, 1.24]]}, {"at": "q = (1/4, 1/4, 0)", "percent_of_zone": 25.0, "modes_as_cm-1_and_gruneisen_parameter": [[37, -0.2], [50, 0.3], [60, -1.2], [68, -0.6], [68, -0.4], [71, -0.6], [76, -0.4], [77, 0.9], [90, -0.1], [135, 1.3], [138, 1.2], [147, 1.3], [193, 1.35], [201, 1.42], [203, 1.49], [208, 1.66], [211, 1.54], [212, 1.42], [214, 1.46], [214, 1.4], [222, 1.25], [310, 1.36], [312, 1.34], [318, 1.28]]}, {"at": "q = (1/2, 1/4, 0)", "percent_of_zone": 25.0, "modes_as_cm-1_and_gruneisen_parameter": [[56, -0.2], [57, -0.3], [64, 0.0], [67, -0.1], [69, -0.4], [72, -0.3], [86, -0.1], [91, 0.0], [107, 1.1], [112, 1.1], [136, 1.2], [138, 1.2], [191, 1.38], [192, 1.4], [207, 1.51], [207, 1.56], [209, 1.57], [211, 1.51], [215, 1.56], [217, 1.42], [219, 1.18], [306, 1.39], [309, 1.37], [318, 1.28]]}, {"at": "q = (1/2, 1/4, 1/4)", "percent_of_zone": 25.0, "modes_as_cm-1_and_gruneisen_parameter": [[49, -0.9], [52, -0.9], [61, -0.1], [61, 0.0], [63, -0.6], [67, -0.5], [77, 0.0], [84, 0.0], [122, 1.0], [126, 1.0], [139, 1.1], [141, 0.9], [194, 1.44], [195, 1.45], [208, 1.47], [209, 1.51], [211, 1.55], [212, 1.49], [215, 1.35], [215, 1.51], [217, 1.3], [310, 1.36], [311, 1.35], [317, 1.29]]}, {"at": "q = (1/2, 1/2, 1/4)", "percent_of_zone": 12.5, "modes_as_cm-1_and_gruneisen_parameter": [[49, -1.1], [52, -0.8], [54, -0.9], [54, -0.9], [63, -0.1], [64, -0.3], [64, -0.3], [70, -0.1], [138, 1.0], [140, 1.0], [140, 1.0], [144, 0.8], [198, 1.45], [200, 1.48], [205, 1.43], [205, 1.43], [212, 1.49], [213, 1.48], [216, 1.44], [217, 1.42], [217, 1.42], [312, 1.35], [312, 1.35], [320, 1.28]]}]}, "ground_state": {"method": "r²SCAN+rVV10", "program": "dft", "energy_above_hull_meV_per_atom": 2, "magnetic_order": "none"}, "notes_on_the_results": {"notes": ["As a check, a set that samples the zone more coarsely (2 special wavevectors, in supercells of up to 32 atoms) gives a mean coefficient of 6.0 × 10⁻⁶/K and a mean Grüneisen parameter of 0.73. Both sets were chosen by the learned potentials PET-OMAD and PET-MAD, which give 5.1 and 6.4 × 10⁻⁶/K for the mean coefficient, on structures that the potentials relaxed and DFT didn't.", "In the coarser set of wavevectors, the Grüneisen parameters of the groups of modes differ by up to 0.02, and their mean frequencies by up to 1%.", "Modes with a negative Grüneisen parameter cancel 16% of what the rest adds to the mean coefficient. In the coarser set that share is 16%.", "In DFT the crystal has no imaginary mode at the wavevectors that were calculated for these numbers, near the volume that zero-point motion gives it. It is stable throughout the zone in the learned potentials PET-OMAD, PET-MAD and PET-OMat, on structures that the potentials relaxed and DFT didn't.", "A separate calculation of its harmonic spectrum, by frozen waves, found no imaginary mode at its own wavevectors."]}, "run_times": {"this_property": ["The learned potential PET-OMAD, relaxation, and quasi-harmonic phonons in supercells (8-atom unit cell): 55 s on 4 vCPUs (AMD EPYC).", "The learned potential PET-MAD, relaxation, and quasi-harmonic phonons in supercells (8-atom unit cell): 65 s on 4 vCPUs (Intel Xeon).", "The learned potential PET-OMat, relaxation, and quasi-harmonic phonons in supercells (8-atom unit cell): 62 s on 4 vCPUs (AMD EPYC).", "r²SCAN+rVV10 single point, 8 runs (8 atoms, 256 k-points): 7 to 14 s each on 4 vCPUs (AMD EPYC), summing to 85 s.", "r²SCAN+rVV10 single point, 58 runs (32 atoms): from 43 s (60 k-points) to 97 s (63 k-points) on 16 vCPUs (AMD EPYC), summing to 63 min.", "Together these used 17 vCPU-hours."]}}